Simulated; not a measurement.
{"formula": "SrCa2V2O8", "space_group": "R-3", "property": "band gap", "method": {"name": "HSE06, without phonons or spin–orbit coupling, but for the values that name the coupling", "program": "dft"}, "notes": ["HSE06's band edges were sought on its k-mesh, at points where the ground state's bands lie at or near their edges, and where its own levels pointed to a narrower gap. So a place that symmetry doesn't fix is usually taken from those bands, and is only rough.", "Coordinates of k are in the reciprocal axes of the conventional cell."], "values": {"band_gap_eV": 5.32, "gap_type": "indirect", "valence_top_at": "near k = (0.29, −0.14, 1.2)", "conduction_bottom_at": "zone-boundary point k = (0.5, 0, 0.5)", "least_direct_gap_eV": 5.39, "least_direct_gap_at": "near k = (0.48, −0.14, 1)", "band_gap_with_spin_orbit_eV": 5.32}, "structure": {"cell": {"a": 5.518, "c": 19.304}, "sites": [["Sr", "3a", 0, 0, 0], ["Ca", "6c", 0, 0, 0.1988], ["V", "6c", 0, 0, 0.4084], ["O", "6c", 0, 0, 0.3213], ["O", "18f", 0.0032, 0.427, 0.2296]], "relaxed_in": "r²SCAN", "starting_structure": "a calculated one, made by putting other elements into a structure from the Materials Project or the Crystallography Open Database and relaxing it with the learned potential PET-OMat"}, "ground_state": {"method": "r²SCAN", "program": "dft", "energy_above_hull_meV_per_atom": 0, "band_gap_eV": 4.09, "magnetic_order": "none"}, "notes_on_the_results": {"notes": ["Spin–orbit coupling doesn't change the gap in r²SCAN on this structure, and so is taken not to change HSE06's."], "on_the_method": {"known_error": "In our tests on 35 oxides of early transition metals to which it gave over 4 eV, HSE06's gap was always wider than the measured one, mostly an edge of absorption, by 1.0 eV on average."}}, "run_times": {"this_property": ["HSE06 single point with band energies (13 atoms, 32 k-points, bands at 2 k-points): 16 s on 16 vCPUs (AMD EPYC).", "r²SCAN+SOC single point with band energies (13 atoms, 4×4×4 k-mesh, with a search for the band edges over many further k-points): 8 s on 16 vCPUs (AMD EPYC).", "Together these used 6.4 vCPU-minutes.", "Of these, the runs added for a study of the band edges with spin–orbit coupling (methods run: r²SCAN+SOC) used 2.1 vCPU-minutes.", "A calculation may also rest on runs that weren't added for it."]}}